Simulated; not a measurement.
{"formula": "CaAu4Si2", "space_group": "Cmmm", "property": "orbital make-up of the electronic states", "method": {"name": "r²SCAN, with Löwdin's projections of the states", "program": "our DFT code", "known_error": "In our tests on 61 crystals, our DFT code and VASP agreed within 0.05 eV on a centre and 1 point on a share nine times in ten, but another choice of orbitals often changes a share by 10 to 60% of itself, and typically moves a centre by 0.1 eV, or by 0.3 for an early metal's d and 0.7 for a metal's p."}, "notes": ["Our DFT code projects the states on free atoms' orbitals, made orthogonal by Löwdin's method, and our own script averages over energy, so counts and shares are approximate.", "A shell's centre is the mean energy of the middle 80% of its filled states, over all its element's atoms, and its marks are the means around their 10% and 90% points. Its count includes its share of the bonds, so a formally empty shell has one too.", "Energies are from the Fermi level, and states are counted down to −12 eV, or −17 for Si 3p. A shell may have gaps between its marks, so its centre is a mean and needn't be a level. Weight in a distant band can pull a mark far out, and the centre too.", "Densities of states are of both spins, and are converged to about 5%, except beside narrow peaks and in dips. Those at the Fermi level are averaged over about 0.1 eV, so beside a steep edge they take in its tail.", "The empty d shell of Ca is projected on for the shares, and not for the counts.", "The d shell of Ca is wide enough to take in part of the neighbours' states, so its weight at the Fermi level can be too high.", "These states are calculated without spin–orbit coupling, which would split Au 5d."], "caution": "Some of these results are doubtful; see the notes after them.", "structure": {"cell": {"a": 4.378, "b": 13.425, "c": 4.427}, "sites": [["Ca", "2a", 0, 0, 0], ["Au", "4i", 0, 0.3294, 0], ["Au", "4j", 0, 0.174, 0.5], ["Si", "4j", 0, 0.4118, 0.5]], "relaxed_in": "r²SCAN", "starting_structure": "a calculated one, made by putting other elements into a structure from the Materials Project or the Crystallography Open Database and relaxing it with the learned potential PET-OMat"}, "values": {"filled_shells": {"Au 5d": {"electrons_per_atom": 9.7, "centre_eV": -5.07, "lower_mark_eV": -6.7, "upper_mark_eV": -3.3}, "Si 3p": {"electrons_per_atom": 3.3, "centre_eV": -4.17, "lower_mark_eV": -7.7, "upper_mark_eV": -0.7}}, "states_at_the_fermi_level_per_eV_per_atom": 0.37, "mean_states_per_eV_per_atom_in_ranges_from_the_fermi_level": {"−1.5 to 0 eV": 0.31, "−0.3 to 0 eV": 0.36, "0 to 0.3 eV": 0.33, "0 to 1.5 eV": 0.26}, "shares_at_the_fermi_level_percent": {"Si 3p": 28, "Ca 3d": 16, "Au 5d": 15, "the rest": 41}, "states_at_the_fermi_level_per_eV_per_atom_of_its_element": {"Ca 3d": 0.41, "Au 5d": 0.097, "Si 3p": 0.37}}, "ground_state": {"method": "r²SCAN", "program": "our DFT code", "energy_above_hull_meV_per_atom": 0, "magnetic_order": "none"}, "notes_on_the_results": {"notes": ["Within 1.5 eV of the Fermi level the density of states, per eV and atom and averaged over about 0.1 eV, is highest (0.38) at −0.05 eV. Within 1.5 eV of the Fermi level it is lowest (0.19) at the upper end of that range.", "The rest of the states lies in shells that aren't named, such as most elements' outer s, or in no orbital, as between the atoms. At the Fermi level it is so large that the named shells are a poor description. Most metals' empty p shells aren't projected on, so their neighbours' counts and shares take in part of that weight."]}, "run_times": {"this_property": ["Our DFT code, r²SCAN single point with density of states, 2 runs (7 atoms, 648 k-points, 3,840-point k-mesh for the density of states): 20 to 24 s each on 16 vCPUs (AMD EPYC).", "Of these, the runs added for the analysis of the shells (methods run: r²SCAN) used 6.4 vCPU-minutes.", "Of these, the runs added for the analysis of the Fermi level (methods run: r²SCAN) used 5.3 vCPU-minutes.", "A calculation may also rest on runs that weren't added for it."]}}